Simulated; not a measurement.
{"formula": "In7AlP8", "space_group": "F-43m", "property": "band gap under pressure", "method": {"name": "r²SCAN+rVV10, from cells of slightly less and more volume with the shape and atoms relaxed, at 0 K", "program": "dft", "known_error": "In our tests of r²SCAN on nine mostly stiff crystals without moments, the gap's dE/d ln V was on average 1.0 eV from the measured one and its dE/dP 7 meV per GPa, though a soft crystal's error per GPa can be many times that."}, "notes": ["The remaining notes are on the crystal's structure and ground state.", "The gap in r²SCAN+rVV10 is typically 20 to 30% too narrow, by our tests."], "values": {"gap_slope_with_pressure_meV_per_GPa": 82.2, "gap_slope_with_log_volume_eV": -6.01, "least_direct_gap_slope_with_log_volume_eV": null, "hydrostatic_bulk_modulus_GPa": 73.1}, "structure": {"cell": {"a": 11.663}, "sites": [["In", "4a", 0, 0, 0], ["In", "24g", 0.0006, 0.25, 0.25], ["Al", "4b", 0.5, 0.5, 0.5], ["P", "16e", 0.3806, 0.3806, 0.3806], ["P", "16e", 0.875, 0.875, 0.875]], "relaxed_in": "r²SCAN+rVV10", "starting_structure": "an ordered model of a disordered alloy, made by putting other elements into a structure from the Materials Project or the Crystallography Open Database and relaxing it with the learned potential PET-OMat"}, "ground_state": {"method": "r²SCAN+rVV10", "program": "dft", "energy_above_hull_meV_per_atom": 9, "band_gap_eV": 1.35, "magnetic_order": "none"}, "notes_on_the_results": {"notes": ["With 2% less and more volume (steps of 0.02 in ln V), and the shape and atoms relaxed, the pressure changes by +1.53 and −1.40 GPa, which is a bulk modulus of 73.1 GPa.", "The r²SCAN+rVV10 gap changes by +120 meV when squeezed and by −120 meV when stretched, so dE/d ln V is −6.01 eV and dE/dP is 82.2 meV per GPa.", "The least direct gap is given no slope, since the cell folds the bands of a smaller one."]}, "run_times": {"this_property": ["r²SCAN+rVV10 relaxation in a fixed cell, 3 runs (16 atoms, 5×5×5 k-mesh, 3 steps): 12 to 13 s each on 16 vCPUs (AMD EPYC), summing to 37 s.", "r²SCAN+rVV10 single point with band energies, 3 runs (16 atoms, 3×3×3 k-mesh, bands at 8 k-points): 10 to 11 s each on 4 vCPUs (AMD EPYC), summing to 32 s.", "Together these used 12 vCPU-minutes."]}}